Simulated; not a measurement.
{"formula": "CrMoSe2S2", "space_group": "P-6m2", "property": "lattice thermal conductivity", "of": {"temperature_K": 600}, "method": {"name": "the phonons' Boltzmann equation with three-phonon, four-phonon and isotope scattering but none by spins, and wave-like tunnelling between branches, on forces from r²SCAN+rVV10", "program": "The DFT code, phono3py 4.13 and FourPhonon 1.3, with our own scripts for the force constants", "known_error": "In our test of r²SCAN+rVV10 near 300 K on 14 crystals of layers or chains, and none of molecules, it was typically a factor of 1.4 from the measured value, and mostly too high. None of those was a metal or a magnet, or held hydrogen."}, "notes": ["The conductivity is a mean over directions, for the perfect lattice as it is at 0 K, whether or not that survives to this temperature.", "The force constants were fitted to the forces in 32 randomly displaced supercells, without the long-range forces of Born charges, for which the crystal's gap in r²SCAN+rVV10 is too narrow.", "Across weak bonds the value is the least sure: in three layered crystals, other random supercells moved it by 11 to 24%, and the ratio of the best direction to the worst by up to 37%.", "The strongest bonds set the cubic forces' share, which says little of a loosely held atom.", "The carriers' medians are weighted by the heat that each mode carries, and that of the free path needn't be the product of the other two. These medians follow whichever modes still carry the heat, so more scattering can raise them.", "The carriers' speed along a direction is only its part that way, and the figures that name no direction are of the mean.", "Branches are counted from the lowest at each wavevector.", "The phonons' mesh has 2,205 wavevectors, and a listed mode's share of the heat is that of all its equivalent wavevectors together. The modes nearest Γ also stand for the longer waves that the mesh misses, so their shares, and those of the lowest frequencies, depend on the mesh.", "The grains' walls are taken to scatter every phonon. The values by axis within one grain include tunnelling.", "The crystal is taken as perfectly ordered, and any mixing of its elements on one kind of site, as in a solid solution, would usually lower the conductivity, and greatly if their masses differ widely.", "The heat capacity and the diffusivity too are the vibrations' alone.", "Wavevectors q are in the reciprocal axes of the conventional cell.", "The remaining notes are on the crystal's structure and ground state.", "r²SCAN+rVV10 can choose the wrong magnetic order, or give one to a crystal that really has none."], "caution": "The crystal's structure or ground state is in some doubt; see the notes after the results.", "structure": {"cell": {"a": 3.221, "c": 12.692}, "sites": [["Cr", "1a", 0, 0, 0], ["Mo", "1d", "1/3", "2/3", 0.5], ["Se", "2h", "1/3", "2/3", 0.1254], ["S", "2g", 0, 0, 0.3786]], "relaxed_in": "r²SCAN+rVV10", "starting_structure": "a calculated one, made by putting other elements into a structure from the Materials Project or the Crystallography Open Database and relaxing it with the learned potential PET-OMat"}, "values": {"conductivity_W_per_m_K": 20, "conductivity_by_axis_W_per_m_K": {"a": 30, "b": 30, "c": 0.75}, "isotopically_pure_conductivity_W_per_m_K": 22, "conductivity_in_100_nm_grains_W_per_m_K": 12, "conductivity_by_axis_within_one_100_nm_grain_W_per_m_K": {"a": 18, "b": 18, "c": 0.38}, "frequency_below_which_heat_is_carried_in_100_nm_grains_cm-1": {"50%": 100, "90%": 167}, "percent_of_heat_by_the_lowest_three_branches_in_100_nm_grains": 44, "lattice_thermal_diffusivity_mm2_per_s": 9.7, "isochoric_heat_capacity_MJ_per_m3_K": 2.11, "heat_carriers": {"median_free_path_nm": 57, "median_speed_km_per_s": 3.2, "median_lifetime_ps": 15, "percent_of_heat_capacity_that_carries_half_the_heat": 4.4}, "heat_carriers_along_the_best_direction": {"median_speed_km_per_s": 2.7, "median_lifetime_ps": 15, "percent_of_heat_capacity_that_carries_half_the_heat": 2.7}, "heat_carriers_along_the_worst_direction": {"median_speed_km_per_s": 1.4, "median_lifetime_ps": 39, "percent_of_heat_capacity_that_carries_half_the_heat": 0.08}, "frequency_below_which_heat_is_carried_cm-1": {"50%": 93, "90%": 155}, "percent_of_heat_by_frequency_cm-1": {"0 to 20": 3, "20 to 40": 11, "40 to 60": 13, "60 to 80": 14, "80 to 100": 17, "100 to 120": 14, "120 to 140": 13, "140 to 160": 7, "160 to 180": 4, "over 180": 4}, "percent_of_heat_by_branch": {"1": 15, "2": 12, "3": 19, "4": 16, "5": 13, "6": 16, "7 to 18": 8}, "modes_that_carry_the_most_heat": [{"branch": 3, "at": "q = (1/21, 0, 1/5)", "equivalent_wavevectors": 12, "frequency_cm-1": 31, "speed_km_per_s": 4.4, "lifetime_ps": 61, "percent_of_heat": 2.0}, {"branch": 3, "at": "q = (1/21, 0, 0)", "equivalent_wavevectors": 6, "frequency_cm-1": 31, "speed_km_per_s": 4.8, "lifetime_ps": 68, "percent_of_heat": 1.5}, {"branch": 6, "at": "q = (2/21, 1/21, 2/5)", "equivalent_wavevectors": 24, "frequency_cm-1": 97, "speed_km_per_s": 5.7, "lifetime_ps": 15, "percent_of_heat": 1.2}, {"branch": 6, "at": "q = (2/21, 1/21, 1/5)", "equivalent_wavevectors": 24, "frequency_cm-1": 97, "speed_km_per_s": 5.7, "lifetime_ps": 15, "percent_of_heat": 1.2}, {"branch": 2, "at": "q = (1/21, 0, 1/5)", "equivalent_wavevectors": 12, "frequency_cm-1": 21, "speed_km_per_s": 2.9, "lifetime_ps": 82, "percent_of_heat": 1.2}, {"branch": 2, "at": "q = (1/21, 0, 0)", "equivalent_wavevectors": 6, "frequency_cm-1": 19, "speed_km_per_s": 3.1, "lifetime_ps": 130, "percent_of_heat": 1.1}, {"branch": 6, "at": "q = (1/7, 1/21, 2/5)", "equivalent_wavevectors": 24, "frequency_cm-1": 128, "speed_km_per_s": 5.2, "lifetime_ps": 14, "percent_of_heat": 1.0}, {"branch": 6, "at": "q = (1/7, 1/21, 1/5)", "equivalent_wavevectors": 24, "frequency_cm-1": 127, "speed_km_per_s": 5.2, "lifetime_ps": 14, "percent_of_heat": 1.0}], "heat_capacity_weighted_anharmonic_linewidth_percent_of_frequency": 0.93, "cubic_forces_at_classical_thermal_displacements_percent_of_harmonic": 19, "four_phonon_percent_of_heat_carrying_phonons_scattering": 6, "tunnelling_percent_of_conductivity": 0}, "ground_state": {"method": "r²SCAN+rVV10", "program": "dft", "energy_above_hull_meV_per_atom": 89, "magnetic_order": "antiferromagnetic"}, "notes_on_the_results": {"notes": ["The forces are those of the antiferromagnetic state that was calculated, at 0 K. Its spins then have less symmetry than the crystal, so the fit averages the force constants over their domains, and misses the harmonic forces by 3.5%. Heat that the spins carry is left out, and so is their scattering of phonons. That scattering would lower the lattice's part, above all where the spins are disordered. In our test at 300 K, MnF₂, MnO and MnTe, and NiO and Fe₂O₃ with a U, came out at 0.7 to 1.4 times their measured conductivities, but Cr₂O₃ at 3.4 times.", "The conductivity would be 9% higher without four-phonon scattering, and 17% lower in the relaxation-time approximation.", "Our own correction for the longest sound waves, which phono3py's mesh samples poorly, gives 3% of the conductivity.", "By the fitted force constants, the lowest optical mode at Γ is 26 cm⁻¹, moving the atoms mostly perpendicular to c, with 34% of its kinetic energy on Mo, 32% on Se, 23% on S and 11% on Cr; and the lowest mode of the waves that double the cell, at A, is 17 cm⁻¹, moving the atoms mostly perpendicular to c, with 75% of its kinetic energy on Se and 25% on Cr. Under 40 cm⁻¹ the fit can be off by tens of cm⁻¹, and can hide a weak instability. A mode can be low because its atoms are heavy, so these shares needn't show which atom is held most loosely.", "A separate calculation of its harmonic spectrum, by frozen waves, found no imaginary mode at its own wavevectors.", "The remaining notes are on the crystal's structure and ground state.", "The crystal's relaxation moved far from the starting structure.", "The crystal's relaxation began in space group Amm2 with 6 atoms in the primitive cell, and ended within 0.03 Å of the higher symmetry of space group P-6m2.", "Calculated moments can open a gap as narrow as this crystal's in one that is really a metal, as r²SCAN's do in TaSe₂, though a real gap may also be wider."]}, "run_times": {"this_property": ["Drawing of randomly displaced supercells: 2 s on 4 vCPUs (AMD EPYC).", "r²SCAN+rVV10 single point, 34 runs (spin-polarised): from 65 s (72 atoms, 12 k-points) to 4.8 min (120 atoms, 12 k-points) on 16 vCPUs, summing to 97 min.", "r²SCAN+rVV10 single point, 2 runs (120 atoms, 36 k-points, spin-polarised): 5.5 to 6.8 min each on 32 vCPUs (AMD EPYC).", "phono3py and FourPhonon, phonon Boltzmann transport with three-phonon scattering and randomly sampled four-phonon processes, after a fit of force constants to given forces (6 atoms, 2,205 three-phonon q-points): 4.2 min on 16 vCPUs (AMD EPYC).", "Together these used 34 vCPU-hours."]}}